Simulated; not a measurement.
{"formula": "MgTi2O5", "space_group": "Cmcm", "property": "lattice thermal conductivity", "of": {"temperature_K": 600}, "method": {"name": "the phonons' Boltzmann equation with three-phonon, four-phonon and isotope scattering, and wave-like tunnelling between branches, on forces from r²SCAN", "program": "The DFT code, phono3py 4.13 and FourPhonon 1.3, with our own scripts for the force constants", "known_error": "In our test of r²SCAN near 300 K on 7 crystals with such strongly damped phonons, it was typically a factor of 1.4 from the measured value, and mostly too low."}, "notes": ["The crystal is taken as perfectly ordered, and any mixing of its elements on one kind of site, as in a solid solution, would usually lower the conductivity, and greatly if their masses differ widely.", "The conductivity is a mean over directions, for the perfect lattice as it is at 0 K, whether or not that survives to this temperature.", "The force constants were fitted to the forces in 86 randomly displaced supercells, with Born charges found by perturbation theory with r²SCAN.", "The strongest bonds set the cubic forces' share, which says little of a loosely held atom.", "The carriers' medians are weighted by the heat that each mode carries, and that of the free path needn't be the product of the other two. These medians follow whichever modes still carry the heat, so more scattering can raise them.", "Branches are counted from the lowest at each wavevector.", "The phonons' mesh has 550 wavevectors, and a listed mode's share of the heat is that of all its equivalent wavevectors together. The modes nearest Γ also stand for the longer waves that the mesh misses, so their shares, and those of the lowest frequencies, depend on the mesh.", "Tunnelling between branches is in the conductivity, and is left out of the shares of the heat and of the medians. Tunnelling isn't calculated again for any figure in grains, with one isotope or without four-phonon scattering.", "The grains' walls are taken to scatter every phonon.", "Wavevectors q are in the reciprocal axes of the conventional cell.", "The remaining notes are on the crystal's structure and ground state.", "In a wide-gap oxide of Ti, V, Nb, Ta, Mo or W, the gap in r²SCAN is typically 0 to 15% below the measured edge of absorption, by our tests."], "caution": "Some of these results are doubtful; see the notes after them.", "values": {"conductivity_W_per_m_K": 5.0, "conductivity_by_axis_W_per_m_K": {"a": 5.6, "b": 4.7, "c": 4.8}, "isotopically_pure_conductivity_W_per_m_K": 5.0, "conductivity_in_100_nm_grains_W_per_m_K": 3.8, "lattice_thermal_diffusivity_mm2_per_s": 1.5, "isochoric_heat_capacity_MJ_per_m3_K": 3.34, "heat_carriers": {"median_free_path_nm": 25, "median_speed_km_per_s": 4.3, "median_lifetime_ps": 4.5, "percent_of_heat_capacity_that_carries_half_the_heat": 0.37}, "frequency_below_which_heat_is_carried_cm-1": {"50%": 80, "90%": 316}, "percent_of_heat_by_frequency_cm-1": {"0 to 50": 27, "50 to 100": 37, "100 to 150": 15, "150 to 200": 4, "200 to 250": 3, "250 to 300": 3, "300 to 350": 3, "350 to 400": 2, "400 to 450": 1, "450 to 500": 1, "over 500": 5}, "percent_of_heat_by_branch": {"1": 31, "2": 25, "3": 18, "4": 4, "5": 3, "6": 0, "7 to 48": 20}, "modes_that_carry_the_most_heat": [{"branch": 2, "at": "q = (0, 0, 1/5)", "equivalent_wavevectors": 2, "frequency_cm-1": 33, "speed_km_per_s": 4.9, "lifetime_ps": 66, "percent_of_heat": 5.5}, {"branch": 1, "at": "q = (0, 1/5, 1/5)", "equivalent_wavevectors": 4, "frequency_cm-1": 42, "speed_km_per_s": 4.5, "lifetime_ps": 36, "percent_of_heat": 4.6}, {"branch": 1, "at": "q = (1/11, 0, 0)", "equivalent_wavevectors": 2, "frequency_cm-1": 31, "speed_km_per_s": 4.0, "lifetime_ps": 58, "percent_of_heat": 4.1}, {"branch": 1, "at": "q = (0, 1/5, 0)", "equivalent_wavevectors": 2, "frequency_cm-1": 26, "speed_km_per_s": 3.8, "lifetime_ps": 70, "percent_of_heat": 3.6}, {"branch": 3, "at": "q = (0, 1/5, 0)", "equivalent_wavevectors": 2, "frequency_cm-1": 61, "speed_km_per_s": 8.8, "lifetime_ps": 11, "percent_of_heat": 3.0}, {"branch": 2, "at": "q = (1/11, 0, 0)", "equivalent_wavevectors": 2, "frequency_cm-1": 39, "speed_km_per_s": 4.7, "lifetime_ps": 30, "percent_of_heat": 3.0}, {"branch": 2, "at": "q = (0, 1/5, 1/5)", "equivalent_wavevectors": 4, "frequency_cm-1": 49, "speed_km_per_s": 4.9, "lifetime_ps": 17, "percent_of_heat": 2.6}, {"branch": 3, "at": "q = (1/11, 1/5, 0)", "equivalent_wavevectors": 4, "frequency_cm-1": 94, "speed_km_per_s": 8.7, "lifetime_ps": 4.5, "percent_of_heat": 2.3}], "heat_capacity_weighted_anharmonic_linewidth_percent_of_frequency": 6.7, "cubic_forces_at_classical_thermal_displacements_percent_of_harmonic": 19, "four_phonon_percent_of_heat_carrying_phonons_scattering": 14, "tunnelling_percent_of_conductivity": 21}, "structure": {"cell": {"a": 3.728, "b": 9.724, "c": 10.015}, "sites": [["Mg", "4c", 0, 0.196, 0.25], ["Ti", "8f", 0, 0.1328, 0.5672], ["O", "4c", 0, 0.7833, 0.25], ["O", "8f", 0, 0.0465, 0.113], ["O", "8f", 0, 0.3137, 0.0623]], "relaxed_in": "r²SCAN", "starting_structure": "a calculated one from the Materials Project"}, "ground_state": {"method": "r²SCAN", "program": "dft", "energy_above_hull_meV_per_atom": 0, "magnetic_order": "none"}, "notes_on_the_results": {"notes": ["The conductivity would be 14% higher without four-phonon scattering, and unchanged in the relaxation-time approximation.", "Our own correction for the longest sound waves, which phono3py's mesh samples poorly, gives 14% of the conductivity.", "At 600 K its phonons are strongly damped. Heat then also shifts their frequencies, which is left out, and can change the value by a third or more.", "A separate calculation of its harmonic spectrum, by frozen waves, found no imaginary mode at its own wavevectors."]}, "run_times": {"this_property": ["Drawing of randomly displaced supercells: 1 s on 4 vCPUs (AMD EPYC).", "r²SCAN single point, 84 runs: from 7 s (48 atoms, 12 k-points) to 39 s (80 atoms, 8 k-points) on 16 vCPUs, summing to 24 min.", "r²SCAN single point, 6 runs (48 atoms): from 18 s (2×2×2 k-mesh) to 58 s (8 k-points) on 4 vCPUs, summing to 4.0 min.", "r²SCAN DFPT permittivity and Born charges with their ground state (16 atoms, 48 k-points, 256-point k-mesh for the field's response in a reduced basis): 3.9 min on 16 vCPUs (Intel Xeon).", "phono3py and FourPhonon, phonon Boltzmann transport with three-phonon scattering and randomly sampled four-phonon processes, after a fit of force constants to given forces (16 atoms, 550 three-phonon q-points): 3.2 min on 16 vCPUs (AMD EPYC).", "Together these used 8.6 vCPU-hours."]}}